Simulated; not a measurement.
{"formula": "SrCaSi", "space_group": "P4/nmm", "property": "orbital make-up of the electronic states", "method": {"name": "r²SCAN, with Löwdin's projections of the states", "program": "our DFT code", "known_error": "In our tests on 61 crystals, our DFT code and VASP agreed within 0.05 eV on a centre and 1 point on a share nine times in ten, but another choice of orbitals often changes a share by 10 to 60% of itself, and typically moves a centre by 0.1 eV, or by 0.3 for an early metal's d and 0.7 for a metal's p."}, "notes": ["Our DFT code projects the states on free atoms' orbitals, made orthogonal by Löwdin's method, and our own script averages over energy, so counts and shares are approximate.", "A shell's centre is the mean energy of the middle 80% of its filled states, over all its element's atoms, and its marks are the means around their 10% and 90% points. Its count includes its share of the bonds, so a formally empty shell has one too.", "Energies are from the valence-band top, and states are counted down to −17 eV. A shell may have gaps between its marks, so its centre is a mean and needn't be a level. Weight in a distant band can pull a mark far out, and the centre too.", "The shares of the highest filled and the lowest empty state are means over any states that are degenerate with them. Those within 0.3 eV can differ, since a flatter band nearby can outweigh that state.", "The rest of the states lies in shells that aren't named, such as most elements' outer s, or in no orbital, as between the atoms. Most metals' empty p shells aren't projected on, so their neighbours' counts and shares take in part of that weight.", "The empty d shells of Sr and Ca are projected on for the shares, and not for the counts.", "The d shells of Sr and Ca are wide enough to take in part of the neighbours' states, so their weight in the filled states can be too high."], "structure": {"origin_choice": 2, "cell": {"a": 5.224, "c": 7.392}, "sites": [["Sr", "2a", 0.75, 0.25, 0], ["Ca", "2b", 0.75, 0.25, 0.5], ["Si", "2c", 0.25, 0.25, 0.2639]], "relaxed_in": "r²SCAN", "starting_structure": "a calculated one from the Alexandria database"}, "values": {"filled_shells": {"Si 3p": {"electrons_per_atom": 4.5, "centre_eV": -0.64, "lower_mark_eV": -1.6, "upper_mark_eV": -0.1}}, "shares_within_0.3_eV_of_the_valence_band_top_percent": {"Si 3p": 72, "Sr 4d": 12, "Ca 3d": 12, "the rest": 4}, "shares_within_0.3_eV_of_the_conduction_band_bottom_percent": {"Sr 4d": 40, "Ca 3d": 33, "Si 3p": 6, "the rest": 21}, "shares_of_the_highest_filled_state_percent": {"Si 3p": 88, "Ca 3d": 5, "Sr 4d": 1, "the rest": 6}, "shares_of_the_lowest_empty_state_percent": {"Sr 4d": 34, "Ca 3d": 33, "Si 3p": 3, "the rest": 30}}, "ground_state": {"method": "r²SCAN", "program": "our DFT code", "energy_above_hull_meV_per_atom": 60, "magnetic_order": "none"}, "notes_on_the_results": {"notes": ["The remaining notes are on the crystal's structure and ground state.", "The crystal lies 60 meV per atom above another structure of this formula, a measured one (COD 1528697) in space group Pnma.", "At its size, the gap in r²SCAN is typically 20 to 40% too narrow, by our tests, and can be under half the real one."]}, "run_times": {"this_property": ["Our DFT code, r²SCAN single point with density of states, 2 runs (6 atoms, 144 k-points, 968-point k-mesh for the density of states): 9 to 17 s each on 16 vCPUs (Intel Xeon).", "Of these, the runs added for the analysis of the shells (methods run: r²SCAN) used 4.5 vCPU-minutes.", "Of these, the runs added for the analysis of the band edges (methods run: r²SCAN) used 2.4 vCPU-minutes.", "A calculation may also rest on runs that weren't added for it."]}}